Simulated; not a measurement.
{"formula": "Bi2Sn2Te5", "space_group": "P-3m1", "property": "optical response and colour of a metal", "method": {"name": "r²SCAN+rVV10", "program": "dft", "known_error": "In our tests on 21 metals, its reflectance near 633 nm missed the measured one by 4 percentage points in the median, but by 19 to 28 in copper, TiN and AuAl₂, and in an earlier test by 38 in VN."}, "notes": ["The spectrum is that of independent particles, without local fields or spin–orbit coupling. The free electrons' damping isn't calculated, but taken as 0.1 eV. The transitions between bands are smeared by 0.1 eV, and their lifetimes, which would smooth peaks and dips, are left out.", "A reflectance is a flat surface's at normal incidence, and the colour is that of its mirror reflection in daylight. They and ε are means over polarisations. The film is free-standing and has that mean ε, and the sunlight is AM1.5G. The sphere is far smaller than the wavelength, and a value for a range is a mean over photon energy.", "Local fields would change ε most for light polarised perpendicular to its layers."], "caution": "Some of these results are doubtful; see the notes after them.", "values": {"unscreened_plasma_energy_of_free_electrons_eV": null, "polarisation_of_plasmon_and_onset": "none, as they are those of the mean ε", "lowest_plasmon_eV": null, "interband_onset_eV": null, "reflectance_percent": {"450 nm": 71, "550 nm": 62, "633 nm": 61, "650 nm": 60}, "permittivity_at_633_nm": {"ε1": 7.3, "ε2": 37}, "interband_ε2": {"0.5 eV": 26, "0.75 eV": 27, "1 eV": 29, "1.25 eV": 33, "1.5 eV": 34, "2 eV": 37, "3 eV": 15, "5 eV": 4.5}, "colour_CIELAB": {"L*": 83, "a*": 1, "b*": -6, "C*": 7}, "sunlight_absorbed_by_an_opaque_piece_percent": 39, "daylight_through_a_10_nm_film_percent": 11, "width_of_hyperbolic_range_eV": 0.0, "absorption_of_a_small_sphere_in_water_um2_per_um3": {"400 to 700 nm": 8.2, "700 to 1350 nm": 2.6}, "mean_interband_ε2_from_800_to_2500_nm": 30}, "structure": {"cell": {"a": 4.399, "c": 18.204}, "sites": [["Bi", "2d", "1/3", "2/3", 0.1115], ["Sn", "2c", 0, 0, 0.334], ["Te", "1a", 0, 0, 0], ["Te", "2d", "1/3", "2/3", 0.4183], ["Te", "2d", "1/3", "2/3", 0.7936]], "relaxed_in": "r²SCAN+rVV10", "starting_structure": "a calculated one from the Alexandria database"}, "ground_state": {"method": "r²SCAN+rVV10", "program": "dft", "energy_above_hull_meV_per_atom": 27, "magnetic_order": "none"}, "notes_on_the_results": {"notes": ["In this method it is a semimetal, whose few free carriers depend on how the Fermi level is smeared. Their plasma energy comes out about 0.7 eV (0.8 across c and 0.4 along c), which is too rough to count as a value, and the plasmon gets none either.", "Up to 8 eV, the mean ε₂ of the transitions between bands has local peaks of 38 at 1.8 eV and 5.0 at 7.3 eV. It is already over 1 at 0.3 eV, the lowest energy that is looked at, so no onset is given.", "The absorption of a small sphere of it in water has no strong, clear peak between 0.5 and 5 eV, but rises to 117 μm² per μm³ by 5 eV. The sphere's plasmon needs ε₁ near −3.5 and a small ε₂.", "From 6.62 eV to 7.35 eV, ε₁ is negative for one polarisation and positive for another, and that is the widest of several such stretches. But to count as hyperbolic it has to be larger in size than ε₂ in both, and no such range is 0.05 eV wide. Within that stretch it comes nearest at 6.91 eV, where ε is −0.35 + 4.1i across c and 0.33 + 3.8i along c.", "The remaining notes are on the crystal's structure and ground state.", "Another structure of this formula, one from OQMD in space group P-3m1 too but with its atoms arranged differently, lies 24 meV per atom below the crystal.", "The ground state's bands, in r²SCAN+rVV10, touch or overlap only slightly, and that functional can close a real gap."]}, "run_times": {"this_property": ["r²SCAN+rVV10 single point with independent-particle optics (9 atoms, 144 k-points, 82 empty bands): 28 min on 4 vCPUs (AMD EPYC)."]}}